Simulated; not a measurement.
{"formula": "(H3O)NO3", "space_group": "Pna2_1", "property": "lattice thermal conductivity", "of": {"temperature_K": 300}, "method": {"name": "the phonons' Boltzmann equation with three-phonon, four-phonon and isotope scattering, and wave-like tunnelling between branches, on forces from r²SCAN+rVV10", "program": "The DFT code, phono3py 4.13 and FourPhonon 1.3, with our own scripts for the force constants", "known_error": "In our tests near 300 K, some in PBEsol, crystals that were too anharmonic for this method or had imaginary modes came out at 0.3 to 4 times the measured value."}, "notes": ["The crystal is taken as perfectly ordered, and any mixing of its elements on one kind of site, as in a solid solution, would usually lower the conductivity, and greatly if their masses differ widely.", "An element's sites are numbered in the order in which the structure lists them.", "Wavevectors q are in the reciprocal axes of the conventional cell.", "The remaining notes are on the crystal's structure and ground state.", "In a crystal of molecules, the gap in r²SCAN+rVV10 was typically 35 to 45% narrower than by G₀W₀ in our tests."], "caution": "Some of these results are doubtful; see the notes after them.", "values": {"conductivity_W_per_m_K": null}, "structure": {"cell": {"a": 6.065, "b": 8.47, "c": 5.391}, "sites": [["N", "4a", 0.201, 0.0927, 0], ["H", "4a", 0.0823, 0.2468, 0.3237], ["H", "4a", 0.1109, 0.3621, 0.5716], ["H", "4a", 0.1182, 0.1695, 0.6063], ["O", "4a", 0.0473, 0.2585, 0.5076], ["O", "4a", 0.1081, 0.222, 0.04], ["O", "4a", 0.2141, 0.04, 0.7832], ["O", "4a", 0.2188, 0.5156, 0.6766]], "relaxed_in": "r²SCAN+rVV10", "starting_structure": "a calculated one from the Materials Project"}, "ground_state": {"method": "r²SCAN+rVV10", "program": "dft", "energy_above_hull_meV_per_atom": 0, "magnetic_order": "none"}, "notes_on_the_results": {"notes": ["The conductivity isn't settled, since the calculation gives its phonons a mean width of 19.9% of their frequencies, counting none as over 100%, which is too wide for the method, whose limit is 8%. That width may be the method's error, since the crystal has stiff bonds, with phonons up to 2994 cm⁻¹, and where such bonds swing, as in a molecular ion, this method can overstate four-phonon scattering. Without four-phonon scattering, whose calculated rates are unsure once they are so high, the mean width would be 3.7%. The fitted force constants give no imaginary phonon.", "Much of the heat would pass by tunnelling between modes, which this method overestimates in a crystal of weakly bound layers, chains or molecules. The solution itself came to 1.66 W/(m K), as a mean over directions. That and the figures below may be far off, and count as no values. In our tests, crystals that were too anharmonic mostly came out at 0.4 to 0.9 times their measured conductivities, but CuI at 4 times. The force constants were fitted to the forces in 70 randomly displaced supercells, with Born charges found by perturbation theory with r²SCAN.", "By direction, the solution came to 0.73 W/(m K) along a, 1.83 along b and 2.42 along c. The lowest isn't settled, since much of it is tunnelling between modes, which this method overestimates across weakly bound layers or chains. The middle principal value, 1.83, may be too high, since 71% of it is tunnelling between modes, which this method overestimates across weakly bound chains or molecules.", "The heat capacity is 2.16 MJ/(m³ K). In displacements as large as classical thermal motion's, the cubic forces are 17% of the harmonic ones. The strongest bonds set that figure, which says little of a loosely held atom. Over all the modes, most of which carry little heat, the phonons' widths are on average 19.9% of their frequencies, and would be 3.7% without four-phonon scattering. Four-phonon collisions make 39% of the scattering of those that carry the heat.", "Half of the heat is carried by phonons below 51 cm⁻¹, and nine tenths below 190, in a spectrum that reaches 2994 and whose widest gap runs from 1738 to 2664. Half is carried by free paths of over 4.7 nm, in modes that hold 1.2% of the heat capacity. Half is carried by phonons that are faster than 2.5 km/s, and half by those that live longer than 1.6 ps. These medians follow whichever modes still carry the heat, so more scattering can raise them.", "By frequency, in steps of 50 cm⁻¹ from zero, the shares of the heat are 47, 36, 5, 2, 1, 3 and 2%, with 3% above 350. By branch, counted from the lowest at each wavevector, the first 6 carry 22, 22, 24, 6, 2 and 2%, and the other 90 together 21%.", "These are the 8 modes with the largest shares of the heat on this mesh of 175 wavevectors, each with its number of equivalent wavevectors, its frequency, speed and lifetime, and their joint share: branch 3 at q = (0, 0, 1/7), ×2, 47 cm⁻¹, 4.7 km/s, 4.5 ps, 4.7%; branch 3 at q = (1/5, 0, 1/7), ×4, 50 cm⁻¹, 4.0 km/s, 2.8 ps, 4.2%; branch 2 at q = (0, 0, 1/7), ×2, 25 cm⁻¹, 3.0 km/s, 8.7 ps, 3.9%; branch 3 at q = (0, 1/5, 1/7), ×4, 57 cm⁻¹, 4.5 km/s, 2.1 ps, 3.4%; branch 3 at q = (1/5, 1/5, 1/7), ×8, 61 cm⁻¹, 3.5 km/s, 1.6 ps, 3.2%; branch 1 at q = (1/5, 1/5, 0), ×4, 24 cm⁻¹, 2.5 km/s, 4.4 ps, 2.7%; branch 2 at q = (0, 1/5, 0), ×2, 21 cm⁻¹, 2.8 km/s, 7.5 ps, 2.4%; branch 3 at q = (1/5, 0, 0), ×2, 42 cm⁻¹, 3.6 km/s, 2.9 ps, 2.3%. The modes nearest Γ also stand for the longer waves that the mesh misses, so their shares, and those of the lowest frequencies, depend on the mesh. The four-phonon rates are sampled at random, so the lifetime and share of a mode that is scattered mostly that way can be far off.", "It would be 47% higher without four-phonon scattering, the same with one isotope of each element, and the same by relaxation times. Tunnelling between modes gives 63% of it, or 1.0 W/(m K), which is left out of the shares of the heat above. Our own correction for the longest sound waves, which phono3py's mesh samples poorly, gives 6% of the conductivity. In grains of 100 nm, whose walls scatter every phonon, it is 1.61 W/(m K), or 97% as much. That includes 1.0 W/(m K) of tunnelling, which was calculated again with the walls' scattering added to the modes' widths. Of the heat in those grains, tunnelling aside, half is carried below 52 cm⁻¹ and nine tenths below 242, and the lowest three branches carry 67%. Tunnelling isn't calculated again for the mean values without four-phonon scattering and with one isotope of each element, but is held at 1.0 W/(m K).", "By the fitted force constants, the lowest optical mode at Γ is 45 cm⁻¹, moving the atoms mostly along c, with 79% of its kinetic energy on O (21% on O2 and 20% on O4) and 17% on N; and the lowest mode of the waves that double the cell, at q = (1/2, 0, 0), is 29 cm⁻¹, moving the atoms mostly along c, with 79% of its kinetic energy on O (20% on O2 and 20% on O4) and 17% on N. Under 40 cm⁻¹ the fit can be off by tens of cm⁻¹, and can hide a weak instability. A mode can be low because its atoms are heavy, so these shares needn't show which atom is held most loosely.", "At 300 K its phonons are strongly damped. Heat then also shifts their frequencies, which is left out, and can change the value by a third or more. The widths and the four-phonon share may be too high, and the conductivity too low, since the crystal has stiff bonds, with phonons up to 2994 cm⁻¹, and where such bonds swing, as in a molecular ion, this method can overstate four-phonon scattering. Hydrogen's zero-point motion is large, and its effect on the force constants is left out. In our test, r²SCAN gave LiH 1.5 times its measured conductivity, and NaH 3 times a pressed pellet's.", "In its harmonic spectrum, by frozen waves, a mode at Γ or on the zone's boundary is too soft, beside the calculation's noise, to be sure of its frequency or that it's real.", "The remaining notes are on the crystal's structure and ground state.", "Learned potentials relaxed some other structures of this formula and put them higher, and DFT didn't calculate them, so one may still be lower."]}, "run_times": {"this_property": ["Drawing of randomly displaced supercells: 4 s on 4 vCPUs (Intel Xeon).", "r²SCAN+rVV10 single point, 74 runs: from 5 s (96 atoms, 4 k-points) to 28 s (160 atoms, 6 k-points) on 16 vCPUs, summing to 14 min.", "r²SCAN DFPT permittivity and Born charges with their ground state (32 atoms, 36 k-points, further k-points of its own for the field's response): 13 s on 16 vCPUs (AMD EPYC).", "phono3py and FourPhonon, phonon Boltzmann transport with three-phonon scattering and randomly sampled four-phonon processes, after a fit of force constants to given forces (32 atoms, 175 three-phonon q-points): 16 min on 16 vCPUs (AMD EPYC).", "Together these used 8.1 vCPU-hours."]}}